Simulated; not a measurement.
{"formula": "CaP2O6", "space_group": "Cc", "property": "band gap", "method": {"name": "HSE06, without phonons or spin–orbit coupling, but for the values that name the coupling", "program": "dft"}, "notes": ["Coordinates of k are in the reciprocal axes of the conventional cell."], "values": {"band_gap_eV": 7.66, "gap_type": "indirect", "valence_top_at": "zone-boundary point k = (1, 0, 0)", "conduction_bottom_at": "Γ", "least_direct_gap_eV": 7.78, "least_direct_gap_at": "Γ", "band_gap_with_spin_orbit_eV": 7.66}, "structure": {"cell": {"a": 9.571, "b": 9.497, "c": 10.398, "beta": 93.37}, "sites": [["Ca", "4a", 0, 0.008, 0], ["Ca", "4a", 0.1739, 0.3197, 0.4835], ["P", "4a", 0.1836, 0.3122, 0.9131], ["P", "4a", 0.3776, 0.0138, 0.5965], ["P", "4a", 0.4126, 0.2676, 0.7495], ["P", "4a", 0.4378, 0.2337, 0.2435], ["O", "4a", 0.0275, 0.1778, 0.3404], ["O", "4a", 0.0656, 0.3578, 0.8064], ["O", "4a", 0.1259, 0.215, 0.0074], ["O", "4a", 0.2446, 0.0808, 0.5447], ["O", "4a", 0.26, 0.4433, 0.9535], ["O", "4a", 0.2839, 0.2179, 0.8285], ["O", "4a", 0.3368, 0.1081, 0.1954], ["O", "4a", 0.3612, 0.3631, 0.6422], ["O", "4a", 0.3682, 0.3155, 0.3442], ["O", "4a", 0.4607, 0.1214, 0.6945], ["O", "4a", 0.4809, 0.0404, 0.0087], ["O", "4a", 0.4937, 0.311, 0.1324]], "relaxed_in": "r²SCAN", "starting_structure": "a measured one from the Crystallography Open Database"}, "ground_state": {"method": "r²SCAN", "program": "dft", "energy_above_hull_meV_per_atom": 0, "band_gap_eV": 6.49, "magnetic_order": "none"}, "notes_on_the_results": {"notes": ["Spin–orbit coupling doesn't change the gap in r²SCAN on this structure, and so is taken not to change HSE06's."], "on_the_method": {"known_error": "In our tests on 19 crystals other than halides to which it gave over 6 eV, HSE06 missed the measured gap, mostly an edge of absorption, by 0.65 eV on average, and was usually too narrow."}}, "run_times": {"this_property": ["HSE06 single point with band energies (36 atoms, 16 k-points, bands at 3 k-points): 38 s on 16 vCPUs (AMD EPYC).", "r²SCAN+SOC single point with band energies (36 atoms, 24 k-points, with a search for the band edges over many further k-points): 3.2 min on 16 vCPUs (AMD EPYC).", "Together these used 61 vCPU-minutes.", "Of these, the runs added for a study of the band edges with spin–orbit coupling (methods run: r²SCAN+SOC) used 51 vCPU-minutes.", "A calculation may also rest on runs that weren't added for it."]}}